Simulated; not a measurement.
{"formula": "Pb2PdBr6", "space_group": "P2_1/c", "property": "lattice thermal conductivity", "of": {"temperature_K": 600}, "method": {"name": "the phonons' Boltzmann equation with three-phonon, four-phonon and isotope scattering, and wave-like tunnelling between branches, on forces from r²SCAN+rVV10", "program": "The DFT code, phono3py 4.13 and FourPhonon 1.3, with our own scripts for the force constants", "known_error": "In our tests near 300 K, some in PBEsol, crystals that were too anharmonic for this method or had imaginary modes came out at 0.3 to 4 times the measured value."}, "notes": ["The crystal is taken as perfectly ordered, and any mixing of its elements on one kind of site, as in a solid solution, would usually lower the conductivity, and greatly if their masses differ widely.", "An element's sites are numbered in the order in which the structure lists them.", "Wavevectors q are in the reciprocal axes of the conventional cell.", "The vibrations are calculated without spin–orbit coupling, which can shift them with such heavy atoms.", "The remaining notes are on the crystal's structure and ground state.", "In our tests on compounds of Rh, Ir, Pd, Pt or Au with oxygen or a halogen, the gap in r²SCAN+rVV10 was typically 30 to 50% narrower than HSE06's, which may itself be too wide."], "caution": "Some of these results are doubtful; see the notes after them.", "values": {"conductivity_W_per_m_K": null}, "structure": {"cell": {"a": 9.493, "b": 6.612, "c": 8.338, "beta": 90.5}, "sites": [["Pb", "4e", 0.2771, 0.0459, 0.6174], ["Pd", "2a", 0, 0, 0], ["Br", "4e", 0.0537, 0.193, 0.3453], ["Br", "4e", 0.2452, 0.6156, 0.4737], ["Br", "4e", 0.4418, 0.1466, 0.327]], "relaxed_in": "r²SCAN+rVV10", "starting_structure": "a calculated one from the Materials Project"}, "ground_state": {"method": "r²SCAN+rVV10", "program": "dft", "energy_above_hull_meV_per_atom": 1, "magnetic_order": "none"}, "notes_on_the_results": {"notes": ["The conductivity isn't settled, since in displacements as large as thermal motion's at 600 K the cubic forces are 33.0% of the harmonic ones, and we trust force constants of the lattice at rest only up to 30%. The fitted force constants give no imaginary phonon.", "Its phonons' widths are on average 16.9% of their frequencies, counting none as over 100%, where we trust this perturbation theory only up to 8%. The solution itself came to 0.29 W/(m K), as a mean over directions. That and the figures below may be far off, and count as no values. In our tests, crystals that were too anharmonic mostly came out at 0.4 to 0.9 times their measured conductivities, but CuI at 4 times. The force constants were fitted to the forces in 78 randomly displaced supercells, with Born charges found by perturbation theory with r²SCAN.", "By direction, the solution came to 0.31 W/(m K) along a, 0.28 along b and 0.27 along c.", "The heat capacity is 1.42 MJ/(m³ K). In displacements as large as classical thermal motion's, the cubic forces are 33% of the harmonic ones. The strongest bonds set that figure, which says little of a loosely held atom. Over all the modes, most of which carry little heat, the phonons' widths are on average 16.9% of their frequencies. Four-phonon collisions make 25% of the scattering of those that carry the heat.", "Half of the heat is carried by phonons below 18 cm⁻¹, and nine tenths below 58, in a spectrum that reaches 248 and whose widest gap runs from 187 to 239. Half is carried by free paths of over 5.4 nm, in modes that hold 0.42% of the heat capacity. Half is carried by phonons that are faster than 1.3 km/s, and half by those that live longer than 3.8 ps. These medians follow whichever modes still carry the heat, so more scattering can raise them.", "By frequency, in steps of 10 cm⁻¹ from zero, the shares of the heat are 18, 39, 20, 7, 5, 3, 2, 2 and 1%, with 5% above 90. By branch, counted from the lowest at each wavevector, the first 6 carry 30, 23, 23, 2, 2 and 1%, and the other 48 together 19%.", "These are the 8 modes with the largest shares of the heat on this mesh of 441 wavevectors, each with its number of equivalent wavevectors, its frequency, speed and lifetime, and their joint share: branch 3 at q = (0, 1/9, 0), ×2, 13 cm⁻¹, 2.3 km/s, 12 ps, 3.8%; branch 3 at q = (1/7, 0, 0), ×2, 13 cm⁻¹, 2.5 km/s, 10 ps, 3.4%; branch 3 at q = (0, 0, 1/7), ×2, 14 cm⁻¹, 2.4 km/s, 8.3 ps, 3.1%; branch 1 at q = (0, 1/9, 0), ×2, 8 cm⁻¹, 1.4 km/s, 23 ps, 2.8%; branch 3 at q = (1/7, 1/9, 0), ×4, 19 cm⁻¹, 2.4 km/s, 4.2 ps, 2.4%; branch 2 at q = (1/7, 0, 0), ×2, 8 cm⁻¹, 1.6 km/s, 17 ps, 2.2%; branch 3 at q = (0, 1/9, 1/7), ×4, 22 cm⁻¹, 2.5 km/s, 3.4 ps, 2.2%; branch 1 at q = (1/7, 1/9, 0), ×4, 10 cm⁻¹, 1.3 km/s, 14 ps, 2.2%. The modes nearest Γ also stand for the longer waves that the mesh misses, so their shares, and those of the lowest frequencies, depend on the mesh. The four-phonon rates are sampled at random, so the lifetime and share of a mode that is scattered mostly that way can be far off.", "It would be 15% higher without four-phonon scattering, the same with one isotope of each element, and the same by relaxation times. Tunnelling between modes gives 60% of it, or 0.17 W/(m K), which is left out of the shares of the heat above. Our own correction for the longest sound waves, which phono3py's mesh samples poorly, gives 7% of the conductivity. In grains of 100 nm, whose walls scatter every phonon, it is 0.28 W/(m K), or 97% as much. That includes 0.17 W/(m K) of tunnelling, which was calculated again with the walls' scattering added to the modes' widths. Of the heat in those grains, tunnelling aside, half is carried below 19 cm⁻¹ and nine tenths below 62, and the lowest three branches carry 73%. With tunnelling, the conductivity within such a grain is 0.29 W/(m K) along a, 0.27 along b and 0.26 along c. Tunnelling isn't calculated again for the mean values without four-phonon scattering and with one isotope of each element, but is held at 0.17 W/(m K).", "By the fitted force constants, the lowest optical mode at Γ is 30 cm⁻¹, with 93% of its kinetic energy on Pb; and the lowest mode of the waves that double the cell, at q = (1/2, 0, 0), is 23 cm⁻¹, moving the atoms mostly along c, with 67% of its kinetic energy on Pb and 33% on Br (18% on Br3 and 13% on Br2). Under 40 cm⁻¹ the fit can be off by tens of cm⁻¹, and can hide a weak instability. A mode can be low because its atoms are heavy, so these shares needn't show which atom is held most loosely.", "At 600 K its phonons are strongly damped. Heat then also shifts their frequencies, which is left out, and can change the value by a third or more.", "A separate calculation of its harmonic spectrum, by frozen waves, found no imaginary mode at its own wavevectors."]}, "run_times": {"this_property": ["Drawing of randomly displaced supercells: 2 s on 4 vCPUs (AMD EPYC).", "r²SCAN+rVV10 single point, 82 runs: from 7 s (54 atoms, 4 k-points) to 92 s (90 atoms, 6 k-points) on 16 vCPUs, summing to 46 min.", "r²SCAN DFPT permittivity and Born charges with their ground state (18 atoms, 48 k-points, further k-points of its own for the field's response): 72 s on 16 vCPUs (Intel Xeon).", "phono3py and FourPhonon, phonon Boltzmann transport with three-phonon scattering and randomly sampled four-phonon processes, after a fit of force constants to given forces (18 atoms, 441 three-phonon q-points): 7.0 min on 16 vCPUs (AMD EPYC).", "Together these used 15 vCPU-hours."]}}